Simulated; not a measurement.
{"formula": "FeRh2S4", "space_group": "Fd-3m", "property": "surface energy and band edges", "of": {"face": "(1 1 1)", "terminations": ["Rh, with Fe at 0.71 Å beneath it as cut", "Fe, with 3 S at 0.77 Å beneath it as cut"]}, "method": {"name": "r²SCAN on a slab, with HSE06 for the band edges that are marked so", "program": "dft", "known_error": "Magnets with a gap are untested, and on ten faces of other crystals ionisation energies were on average 0.8 eV too low in r²SCAN and 0.4 eV off in HSE06, and up to 1.7 and 1.1 too low."}, "notes": ["The slab was started in the crystal's magnetic order, and no other was tried at the face.", "The band edges given are the crystal's own.", "The surface stress is rough: in our test on one face of a metal, it went from 0.8 to 1.9 N/m with the mesh and the thickness.", "The moments are sizes, for each element's outermost atoms, however deep those lie. Each is within a sphere whose radius is about 0.4 of its atom's shortest bond, so a change in that bond at the face changes the value by that alone.", "The cut breaks 7.1 Rh–S (2.38 Å) and 4.7 Fe–S (2.32 Å) bonds per nm², for the two new faces together.", "The slab's two sides differ, so its energy and stress are their means, and any pair of numbers is in the order of the terminations.", "The slab's atoms weren't shaken in DFT, so any distortion that orders the orbitals at the face may have been missed. In our tests with a U on six faces whose ions have a choice of orbitals, shaking lowered two surface energies, by 12 and 23%.", "The slab is bare and stoichiometric. A learned potential (PET-OMat) chose its cut and starting positions, from which r²SCAN relaxed it, with its middle held. A reconstruction may have been missed.", "The remaining notes are on the crystal's structure and ground state.", "r²SCAN's large moments can open a gap in a chalcogenide or pnictide of Fe, Co or Ni that is really a metal, as FeSe is, though a real gap may also be over twice as wide.", "r²SCAN can choose the wrong magnetic order, or give one to a crystal that really has none."], "caution": "Some of these results are doubtful; see the notes after them.", "structure": {"origin_choice": 2, "cell": {"a": 9.891}, "sites": [["Fe", "8a", 0.125, 0.125, 0.125], ["Rh", "16d", 0.5, 0.5, 0.5], ["S", "32e", 0.2602, 0.2602, 0.2602]], "relaxed_in": "r²SCAN", "starting_structure": "a calculated one from the Materials Project", "slab": {"atoms": 42, "thickness_A": 17.1, "surface_cell": {"a": 6.99, "b": 6.99, "gamma": 119.8}}}, "values": {"mean_surface_energy_J_per_m2": 1.0, "ionisation_energy_eV": [3.94, 6.11], "electron_affinity_eV": [3.67, 5.84], "ionisation_energy_hse06_eV": [4.43, 7.2], "electron_affinity_hse06_eV": [2.93, 5.7], "work_function_eV": [3.85, 6.01], "mean_tensile_surface_stress_averaged_over_directions_N_per_m": -0.1, "outer_atoms_move_out_from_slab_middle_A": [{"Rh": -0.13}, {"Fe": -1.39}], "moment_within_spheres_of_topmost_atoms_μB": [{"Fe": 2.93}, {"Fe": 3.42}], "their_moment_within_spheres_in_the_crystal_μB": [{"Fe": 3.11}, {"Fe": 3.11}]}, "ground_state": {"method": "r²SCAN", "program": "dft", "energy_above_hull_meV_per_atom": 0, "magnetic_order": "antiferromagnetic", "kind_of_order_is_decided_in_this_method": false}, "notes_on_the_results": {"notes": ["Relaxing moves Fe atoms by up to 1.4 Å, so the values are of a face that has rearranged, and may no longer end as it was cut.", "The slab has no gap. That may be because its faces have states of their own or charge passes between them, but also because its d or f electrons have filled other orbitals than in the crystal, so all its values are doubtful.", "HSE06 was run on a mesh that is coarse for a slab with no gap, so its band edges are less sure.", "Another cut of this face gives 1.18 J/m².", "The remaining notes are on the crystal's structure and ground state.", "Learned potentials relaxed some other structures of this formula and put them higher, and DFT didn't calculate them, so one may still be lower.", "The magnetic order is undecided, since the states that were compared may fill their orbitals differently.", "A distortion to a lower symmetry strains the crystal by up to 0.4% and shifts atoms by up to 0.01 Å, which is averaged out in the structure that is given."]}, "run_times": {"this_property": ["The learned potential PET-OMat, first guess at the structure, which DFT may not use (14 atoms): 6 s on 4 vCPUs (Intel Xeon).", "The learned potential PET-OMat, screening and relaxations of candidate slabs, 4 runs: from 1.9 min (at most 96 atoms, 1 face) to 5.2 min (at most 96 atoms, 7 faces) on 16 vCPUs, summing to 12 min.", "r²SCAN single point, 19 runs (spin-polarised): from 29 s (28 atoms, 9 k-points, cell with vacuum) to 11 min (70 atoms, 64 k-points, cell with vacuum) on 16 vCPUs, summing to 70 min.", "r²SCAN single point, 3 runs (14 atoms, spin-polarised): from 2.3 min to 3.8 min (both of those: 150 k-points) on 4 vCPUs (Intel Xeon), summing to 8.8 min.", "r²SCAN single point, 3 runs (spin-polarised, cell with vacuum): from 6.5 min (70 atoms, 48 k-points) to 18 min (84 atoms, 40 k-points) on 32 vCPUs (AMD EPYC), summing to 32 min.", "r²SCAN relaxation in a fixed cell, 12 runs (spin-polarised, cell with vacuum): from 69 s (28 atoms, 36 k-points, 4 steps) to 13 min (84 atoms, 18 k-points, 8 steps) on 16 vCPUs (AMD EPYC), summing to 66 min.", "HSE06 single point with band energies (14 atoms, 3×3×3 k-mesh, bands at 6 k-points, spin-polarised): 74 s on 16 vCPUs (AMD EPYC).", "r²SCAN single point with band energies, 2 runs (14 atoms, bands at 1 k-point, spin-polarised): 23 s (3×3×3 k-mesh) and 41 s (75 k-points) on 4 vCPUs (Intel Xeon).", "r²SCAN single point with band energies (70 atoms, 48 k-points, bands at 17 k-points, spin-polarised, cell with vacuum): 9.0 min on 32 vCPUs (AMD EPYC).", "HSE06 single point, with its SCF unconverged, 2 runs (42 atoms, 9 k-points, spin-polarised, cell with vacuum): 8.8 to 9.1 min each on 16 vCPUs (AMD EPYC).", "HSE06 single point, with its SCF unconverged (56 atoms, 6 k-points, spin-polarised, cell with vacuum): 7.1 min on 32 vCPUs (AMD EPYC).", "HSE06 single point, 2 runs (9 k-points, spin-polarised, cell with vacuum): 2.6 h (28 atoms) and 4.4 h (42 atoms) on 16 vCPUs (AMD EPYC).", "HSE06 single point, unfinished (56 atoms, 6 k-points, spin-polarised, cell with vacuum): 5.0 h on 32 vCPUs (AMD EPYC).", "HSE06 single point, unfinished (42 atoms, 9 k-points, spin-polarised, cell with vacuum): 5.0 h on 16 vCPUs (AMD EPYC).", "Together these used 423 vCPU-hours.", "These runs were for 4 cuts of its faces together."]}}